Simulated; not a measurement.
{"formula": "Sr2HgAsP", "space_group": "Cmc2_1", "property": "band gap", "method": {"name": "HSE06, without phonons or spin–orbit coupling, but for the values that name the coupling", "program": "dft", "known_error": "In our tests on 27 semiconductors to which it gave under 1 eV, HSE06 missed the measured gap by 0.2 eV on average."}, "notes": ["The change that spin–orbit coupling makes to the gap is from HSE06 made self-consistent with it."], "values": {"band_gap_eV": 0.84, "gap_type": "direct", "valence_top_at": "Γ", "conduction_bottom_at": "Γ", "least_direct_gap_eV": 0.84, "band_gap_with_spin_orbit_eV": 0.83, "least_direct_gap_with_spin_orbit_eV": 0.83}, "structure": {"cell": {"a": 4.379, "b": 16.557, "c": 7.584}, "sites": [["Sr", "4a", 0, 0.0347, 0], ["Sr", "4a", 0, 0.207, 0.3564], ["Hg", "4a", 0, 0.4016, 0.161], ["As", "4a", 0, 0.4331, 0.7929], ["P", "4a", 0, 0.1745, 0.7515]], "relaxed_in": "r²SCAN+rVV10", "starting_structure": "a calculated one from the Open Quantum Materials Database"}, "ground_state": {"method": "r²SCAN+rVV10", "program": "dft", "energy_above_hull_meV_per_atom": 0, "band_gap_eV": 0.52, "band_gap_with_spin_orbit_eV": 0.52, "magnetic_order": "none"}, "run_times": {"this_property": ["HSE06 single point, 2 runs (10 atoms): 13 s (36 k-points) and 17 s (48 k-points) on 16 vCPUs (AMD EPYC).", "HSE06+SOC single point (10 atoms, 36 k-points): 2.9 min on 16 vCPUs (Intel Xeon).", "Together these used 54 vCPU-minutes."]}}